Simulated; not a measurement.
{"formula": "BaRuSi", "space_group": "Cmcm", "property": "Mössbauer parameters", "of": {"nucleus": "99Ru"}, "method": {"name": "r²SCAN+rVV10", "program": "dft", "known_error": "These runs use the DFT code's usual PAW data, as the ground state did."}, "notes": ["The parameters are for atoms at rest. Velocities are for the γ ray of 89.4 keV. The coupling is eQVzz, for the excited level's tabulated quadrupole moment Q of +231 mb (Stone, IAEA, INDC(NDS)-0833, 2021).", "The hyperfine field rests on the calculated magnetic order, leaves out its orbital and dipolar parts, which can be as large, and isn't given as a value. In our tests on two oxides, with parallel spins, it was 0.9 and 2.9 times the measured one.", "The isomer shift is against Ru metal, from the density at the nucleus by a straight line that is fitted to the measured shifts of 11 sites. Four of those are complex ions, which we calculated in salts of our own choice. We haven't compared this nucleus's calculated couplings with measured ones.", "The gradients are those of the magnetic state, whose order, uneven filling of the orbitals or slight distortion can give a site a gradient or an asymmetry that the structure's symmetry forbids."], "caution": "The crystal's structure or ground state is in some doubt; see the notes after the results.", "values": {"sites": {"Ru": {"isomer_shift_mm_per_s": -0.33, "quadrupole_coupling_mm_per_s": 0.83, "Vzz_1e21_V_per_m2": 10.8, "asymmetry": 0.05, "Vzz_axis": "along b", "contact_hyperfine_field_T": null}}}, "structure": {"cell": {"a": 4.254, "b": 19.082, "c": 4.288}, "sites": [["Ba", "4c", 0, 0.1116, 0.25], ["Ru", "4c", 0, 0.7497, 0.25], ["Si", "4c", 0, 0.3031, 0.25]], "relaxed_in": "r²SCAN+rVV10", "starting_structure": "a calculated one from the Alexandria database"}, "ground_state": {"method": "r²SCAN+rVV10", "program": "dft", "energy_above_hull_meV_per_atom": 8, "magnetic_order": "ferromagnetic", "kind_of_order_is_decided_in_this_method": false}, "notes_on_the_results": {"notes": ["At Ru the calculation gives a contact hyperfine field of −4.1 T, counted as positive along the crystal's net spin moment.", "By Löwdin's projections in the DFT code, Ru's d orbitals hold 7.57 electrons, and dxy + dx²−y² − (dxz + dyz)/2 − dz² is −0.23, with z along the axis of Vzz. These counts move charge from anions to cations, so they compare only between sites with like neighbours, and to about 0.03 electron. A positive imbalance makes Vzz more positive, but uneven p orbitals, which aren't counted, often outweigh it.", "The remaining notes are on the crystal's structure and ground state.", "The crystal lies 8 meV per atom above another structure of this formula, one from OQMD in space group P4/nmm.", "The magnetic order is undecided, since no order with opposed spins was tried. DFT often gives a metal weak moments that the real one lacks, so this one's may not be real."]}, "run_times": {"this_property": ["r²SCAN+rVV10 single point with electric field gradients (6 atoms, 2,560 k-points, spin-polarised): 69 s on 16 vCPUs (Intel Xeon).", "r²SCAN+rVV10 single point with electric field gradients on a coarser k-mesh as a check (6 atoms, 1,200 k-points, spin-polarised): 72 s on 4 vCPUs (Intel Xeon).", "r²SCAN+rVV10 single point (6 atoms, 560 k-points, spin-polarised): 32 s on 16 vCPUs (Intel Xeon).", "Together these used 32 vCPU-minutes."]}}